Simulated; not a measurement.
{"formula": "MgIrSn", "space_group": "Pnma", "property": "optical response and colour of a metal", "method": {"name": "r²SCAN", "program": "dft", "known_error": "In our tests on 21 metals, its reflectance near 633 nm missed the measured one by 4 percentage points in the median, but by 19 to 28 in copper, TiN and AuAl₂, and in an earlier test by 38 in VN."}, "notes": ["The spectrum is that of independent particles, without local fields or spin–orbit coupling. The free electrons' damping isn't calculated, but taken as 0.1 eV. The transitions between bands are smeared by 0.1 eV, and their lifetimes, which would smooth peaks and dips, are left out.", "A reflectance is a flat surface's at normal incidence, and the colour is that of its mirror reflection in daylight. They and ε are means over polarisations. The film is free-standing and has that mean ε, and the sunlight is AM1.5G. The sphere is far smaller than the wavelength, and a value for a range is a mean over photon energy. The dip is the lowest clear local minimum from 390 to 750 nm, and its place is only rough.", "The lowest plasmon is taken as the first energy at which ε₁ rises through zero with an ε₂ under 2, or under 5 if that zero is sharp. The strongest peak of energy loss can lie far higher. Over 8 eV ε₁ often grazes zero, so the plasmon can be many eV wide, and another zero could have counted. Its energy hasn't been tested against measurement."], "structure": {"cell": {"a": 8.741, "b": 4.476, "c": 6.335}, "sites": [["Mg", "4c", 0.1248, 0.25, 0.2286], ["Ir", "4c", 0.3827, 0.25, 0.9816], ["Sn", "4c", 0.1554, 0.25, 0.7119]], "relaxed_in": "r²SCAN", "starting_structure": "a calculated one from the Alexandria database"}, "values": {"unscreened_plasma_energy_of_free_electrons_eV": 3.72, "least_unscreened_plasma_energy_over_polarisations_eV": 2.63, "polarisation_of_plasmon_and_onset": "along b", "lowest_plasmon_eV": 16.59, "interband_onset_eV": null, "reflectance_percent": {"450 nm": 35, "550 nm": 45, "633 nm": 48, "650 nm": 49}, "permittivity_at_633_nm": {"ε1": 0.57, "ε2": 15}, "dip_in_reflectance": {"wavelength_nm": 450, "reflectance_percent": 35}, "interband_ε2": {"0.5 eV": 30, "0.75 eV": 26, "1 eV": 18, "1.25 eV": 14, "1.5 eV": 17, "2 eV": 14, "3 eV": 10, "5 eV": 7.0}, "colour_CIELAB": {"L*": 73, "a*": 0, "b*": 10, "C*": 10}, "sunlight_absorbed_by_an_opaque_piece_percent": 50, "daylight_through_a_10_nm_film_percent": 35, "width_of_hyperbolic_range_eV": 0.0, "absorption_of_a_small_sphere_in_water_um2_per_um3": {"400 to 700 nm": 19, "700 to 1350 nm": 7.3}, "mean_interband_ε2_from_800_to_2500_nm": 21}, "ground_state": {"method": "r²SCAN", "program": "dft", "energy_above_hull_meV_per_atom": 0, "magnetic_order": "none"}, "notes_on_the_results": {"notes": ["The free electrons' plasma energy is 3.72 eV (3.2 along a, 4.9 along b and 2.6 along c). The plasmon is given for light polarised along b, where the crystal conducts best. That polarisation's ε₁ first rises through zero at 1.97 eV, but with an ε₂ of 10 that is too damped to count as a plasmon. The lowest zero that is sharp, or has little loss, is the plasmon at 16.59 eV.", "Up to 8 eV, the mean ε₂ of the transitions between bands has a local peak of 11 at 3.8 eV. For light polarised along b, the ε₂ of the transitions between bands is already over 1 at 0.3 eV, the lowest energy that is looked at, so no onset is given. A clear window, in which it stays under 1 just above the plasmon, is looked for only where the plasmon lies under 5 eV.", "At 633 nm, by axis, ε is 3.7 + 16i along a, −0.19 + 10i along b and −1.8 + 18i along c. Depending on the polarisation, it reflects 47% along a, 43% along b and 54% along c, a contrast of 10 points by the unrounded values.", "The absorption of a small sphere of it in water has no strong, clear peak between 0.5 and 5 eV, but rises to 54 μm² per μm³ by 5 eV. The sphere's plasmon needs ε₁ near −3.5 and a small ε₂.", "From 0.80 eV to 2.52 eV, ε₁ is negative for one polarisation and positive for another, and that is the widest of several such stretches. But to count as hyperbolic it has to be larger in size than ε₂ in both, and no such range is 0.05 eV wide. Within that stretch it comes nearest at 1.08 eV, where ε is −6.7 + 16i along a, −11 + 19i along b and 10 + 18i along c."]}, "run_times": {"this_property": ["r²SCAN single point with independent-particle optics (12 atoms, 240 k-points, 60-point k-mesh for the optics, 175 bands, k·p interpolation between the k-points): 1.8 min on 4 vCPUs (AMD EPYC)."]}}